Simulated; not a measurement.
{"formula": "NaBH4", "space_group": "P4_2/nmc", "property": "point defect", "of": {"defect": "Li on Na's site"}, "method": {"name": "r²SCAN supercell at one k-point, searched from several starting structures in PBEsol, corrected for its size, and set against HSE06's band edges", "program": "VASP 6.6.1, with our DFT code for the band edges and the permittivity, and pydefect 0.10.1 for the correction"}, "notes": ["Charges from +4 to −2 were calculated, in a supercell of 96 atoms whose images lie 10.4 Å apart. There, at one mean-value k-point, away from Γ, VASP relaxed 25 defect structures with PBEsol, and then, with r²SCAN, the best at each charge that the defect held. A relaxation stops, often at its first step in the second functional, once it is predicted to gain under 4 meV more in the first or 8 meV in the second, and that gain is counted. One that runs out of steps may have up to 50 meV left. The size correction (after Kumagai and Oba) uses a static permittivity of 4.9 to 7.6 by axis.", "An electron that might trap itself beside it wasn't sought. This Li has no valence electron left to give once the defect's charge is 0, so at +2 and +4 the further holes are on the host's atoms. Only the nearest neighbours are listed, so longer bonds may be left out.", "The remaining notes are on the crystal's structure and ground state.", "The gap in r²SCAN is typically 20 to 30% too narrow, by our tests."], "caution": "Some of these results are doubtful; see the notes after them.", "values": {"stable_charges": null, "transition_levels": null, "formation_energy_with_fermi_level_at_valence_band_top_eV": null, "formation_energy_with_fermi_level_in_mid_gap_eV": null}, "structure": {"origin_choice": 2, "cell": {"a": 4.294, "c": 5.803}, "sites": [["Na", "2a", 0.75, 0.25, 0.75], ["B", "2b", 0.75, 0.25, 0.25], ["H", "8g", 0.25, 0.5175, 0.6295]], "relaxed_in": "r²SCAN", "starting_structure": "a calculated one from the Materials Project"}, "ground_state": {"method": "r²SCAN", "program": "our DFT code", "energy_above_hull_meV_per_atom": 0, "magnetic_order": "none"}, "notes_on_the_results": {"notes": ["The band edges are HSE06's, by our DFT code, 7.6 eV apart. Aligned by the mean electrostatic potential, HSE06's valence-band top lies 0.55 eV below r²SCAN's, and its conduction-band bottom 0.25 eV above r²SCAN's, whose gap is 6.82 eV with the supercell's settings. Unless it is said below, a deep level stays put while those edges move, so its depth changes by that edge's shift.", "The defect's levels aren't settled, since at a charge of +4 the whole cell rearranged. Started from the same rearrangement, the perfect supercell gains nothing that matters in PBEsol, so the rearrangement is the defect's own, and reaches too far for this cell.", "The study goes on without counting those runs of the defect, so none of the numbers below is settled. As the Fermi level rises through the gap, the defect's charge goes from +4 to +2, then 0. (+4/+2) isn't settled: at a charge of +3, its electron might trap itself in so polar a crystal, and no distortion that would trap it was calculated. Whatever that state's energy, the charges +4 and +2 cross 0.10 eV above the valence-band top and 7.51 eV below the conduction-band bottom. The charge of +2 may not be stable at all, since the state at a charge of +3 may lie lower. (+2/0) lies 2.24 eV above the valence-band top and 5.37 eV below the conduction-band bottom. It takes more than one electron at once (negative U), and there the charge +1 lies 0.53 eV higher with its hole self-trapped (and its self-interaction taken out).", "At a charge of 0, it has 8 H at 2.14 to 2.42 Å and 2 B at 2.70 to 2.90 Å, where Na had 12 H at 2.42 to 2.53 Å and 2 B at 2.90 Å (of which 4 H are now 2.75 to 2.93 Å away), and lies 0.4 Å off the site. At a charge of +2, it has 7 H at 1.90 to 2.07 Å and 2 B at 2.41 to 2.73 Å, where Na had 12 H at 2.42 to 2.53 Å and 2 B at 2.90 Å (of which 5 H are now 2.66 to 3.48 Å away), and lies 1.1 Å off the site, and one H atom has moved 2.3 Å off its site, and two H have formed a bond of 0.88 Å. At a charge of +4, it has 8 H at 1.89 to 2.48 Å and 4 B at 2.27 to 2.91 Å, where Na had 12 H at 2.42 to 2.53 Å and 2 B at 2.90 Å (of which 4 H are now 3.58 to 4.75 Å away), and lies 1.6 Å off the site, and 4 H atoms have moved 1.9 to 2.2 Å towards the defect's site.", "Formation energy, not settled: 0.72 eV with the Fermi level in mid-gap (−3.98 eV at the valence-band top and 0.72 eV at the conduction-band bottom), with chemical potentials, counted from the elements at 0 K, of −0.46 eV for Li and −0.10 eV for Na, in equilibrium with solid LiH from the Materials Project, solid NaH from the Materials Project and solid Na₂B₁₂H₁₂ from the Materials Project. By these energies the crystal can't form from H₂ at 1000 K and 1 bar (−0.71 eV for H), so the growth that needs the least of that gas is taken, whether or not it is the best. Where the energy is below zero, the defect would form until it had moved the Fermi level.", "At a charge of +4 and +2 at least one starting structure didn't settle, or rearranged the whole cell, and is left out.", "These further numbers aren't settled. Another state at a charge of +4 isn't counted, since the whole cell rearranged. A state at a charge of +3 isn't counted, since this method can't put a further, loosely held hole on the same footing as the trapped first one. If they are counted, then by r²SCAN's own states, at +4, +3, +2, +1 and 0, without the trapped one, (+4/+2) lies 0.68 eV above the valence-band top, and the metastable (+4/+3) lies 1.85 eV above the valence-band top. The distortion that traps the hole costs 2.33 eV, so that its light would peak at 3.57 eV.", "The remaining notes are on the crystal's structure and ground state.", "The crystal's relaxation began in space group P-42_1c with 12 atoms in the primitive cell, and ended within 0.03 Å of the higher symmetry of space group P4_2/nmc."], "on_the_method": {"known_error": "This sort of defect wasn't checked systematically, but donors' levels deeper than 0.1 eV were 0.4 eV from measured ones on average, and anion vacancies' 0.6 eV; formation energies were 0.5 eV off for Schottky and Frenkel pairs, nearly all in halides, and a like calculation of neutral oxygen vacancies was 0.8 eV off."}}, "run_times": {"this_property": ["Our DFT code, r²SCAN single point, 2 runs (12 atoms): 4 s (96 k-points) and 6 s (360 k-points) on 4 vCPUs (Intel Xeon).", "Our DFT code, HSE06 single point with band energies (12 atoms, 54 k-points, bands at 4 k-points): 17 s on 16 vCPUs (AMD EPYC).", "Our DFT code, r²SCAN single point with band energies (12 atoms, 245 k-points, bands at 4 k-points): 5 s on 4 vCPUs (Intel Xeon).", "Our DFT code, r²SCAN DFPT Γ-point phonons, permittivity and Born charges with their ground state (12 atoms, 96 k-points, further k-points of its own for the field's response): 15 s on 16 vCPUs (AMD EPYC).", "pydefect, finite-size charge corrections, 40 runs: 2 to 7 s each on 4 vCPUs, summing to 2.0 min.", "Its runs, timed or not, include those on the perfect crystal, and any on an element, but not those behind its hull of competing phases."]}}